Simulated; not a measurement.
{"formula": "Y3IrPt2In2Sn", "space_group": "Amm2", "property": "optical response and colour of a metal", "method": {"name": "r²SCAN", "program": "dft", "known_error": "In our tests on 21 metals, its reflectance near 633 nm missed the measured one by 4 percentage points in the median, but by 19 to 28 in copper, TiN and AuAl₂, and in an earlier test by 38 in VN."}, "notes": ["The spectrum is that of independent particles, without local fields or spin–orbit coupling. The free electrons' damping isn't calculated, but taken as 0.1 eV. The transitions between bands are smeared by 0.1 eV, and their lifetimes, which would smooth peaks and dips, are left out.", "A reflectance is a flat surface's at normal incidence, and the colour is that of its mirror reflection in daylight. They and ε are means over polarisations. The film is free-standing and has that mean ε, and the sunlight is AM1.5G. The sphere is far smaller than the wavelength, and a value for a range is a mean over photon energy. The dip is the lowest clear local minimum from 390 to 750 nm, and its place is only rough.", "The lowest plasmon is taken as the first energy at which ε₁ rises through zero with an ε₂ under 2, or under 5 if that zero is sharp. The strongest peak of energy loss can lie far higher. Over 8 eV ε₁ often grazes zero, so the plasmon can be many eV wide, and another zero could have counted. Its energy hasn't been tested against measurement."], "structure": {"cell": {"a": 3.865, "b": 13.209, "c": 7.585}, "sites": [["Y", "2a", 0, 0, 0], ["Y", "4d", 0, 0.2023, 0.3951], ["Ir", "2a", 0, 0, 0.5904], ["Pt", "4e", 0.5, 0.1661, 0.0991], ["In", "4e", 0.5, 0.1291, 0.7265], ["Sn", "2b", 0.5, 0, 0.3405]], "relaxed_in": "r²SCAN", "starting_structure": "a calculated one from the Open Quantum Materials Database"}, "values": {"unscreened_plasma_energy_of_free_electrons_eV": 3.56, "least_unscreened_plasma_energy_over_polarisations_eV": 2.87, "polarisation_of_plasmon_and_onset": "along a", "lowest_plasmon_eV": 14.49, "interband_onset_eV": null, "reflectance_percent": {"450 nm": 50, "550 nm": 47, "633 nm": 45, "650 nm": 43}, "permittivity_at_633_nm": {"ε1": 8.8, "ε2": 16}, "dip_in_reflectance": {"wavelength_nm": 740, "reflectance_percent": 39}, "interband_ε2": {"0.5 eV": 43, "0.75 eV": 29, "1 eV": 23, "1.25 eV": 17, "1.5 eV": 13, "2 eV": 17, "3 eV": 14, "5 eV": 9.0}, "colour_CIELAB": {"L*": 74, "a*": -1, "b*": -2, "C*": 2}, "sunlight_absorbed_by_an_opaque_piece_percent": 49, "daylight_through_a_10_nm_film_percent": 26, "width_of_hyperbolic_range_eV": 0.0, "absorption_of_a_small_sphere_in_water_um2_per_um3": {"400 to 700 nm": 13, "700 to 1350 nm": 8.1}, "mean_interband_ε2_from_800_to_2500_nm": 23}, "ground_state": {"method": "r²SCAN", "program": "dft", "energy_above_hull_meV_per_atom": 1, "magnetic_order": "none"}, "notes_on_the_results": {"notes": ["The free electrons' plasma energy is 3.56 eV (4.5 along a, 3.1 along b and 2.9 along c). The plasmon is given for light polarised along a, where the crystal conducts best. That polarisation's ε₁ first rises through zero at 1.51 eV, but with an ε₂ of 9.6 that is too damped to count as a plasmon. The lowest zero that is sharp, or has little loss, is the plasmon at 14.49 eV.", "Up to 8 eV, the mean ε₂ of the transitions between bands has a local peak of 18 at 2.6 eV. For light polarised along a, the ε₂ of the transitions between bands is already over 1 at 0.3 eV, the lowest energy that is looked at, so no onset is given. A clear window, in which it stays under 1 just above the plasmon, is looked for only where the plasmon lies under 5 eV.", "At 633 nm, depending on the polarisation, it reflects 41% along a, 49% along b and 44% along c, a contrast of 9 points by the unrounded values.", "Between 0.5 and 5 eV, a small sphere of it in water absorbs with its most prominent peak at 1.55 eV, where its cross-section for each volume is 11 μm² per μm³ and ε is 1.1 + 9.2i for the polarisation that absorbs most. By 5 eV that cross-section has risen further, to 59. The sphere's plasmon needs ε₁ near −3.5 and a small ε₂.", "From 3.51 eV to 4.16 eV, ε₁ is negative for one polarisation and positive for another, and that is the widest of several such stretches. But to count as hyperbolic it has to be larger in size than ε₂ in both, and no such range is 0.05 eV wide. Within that stretch it comes nearest at 3.89 eV, where ε is −2.1 + 13i along a, 2.0 + 12i along b and −0.14 + 12i along c."]}, "run_times": {"this_property": ["r²SCAN single point with independent-particle optics (9 atoms, 360 k-points, 86 empty bands, k·p interpolation between the k-points): 78 min on 4 vCPUs (AMD EPYC)."]}}